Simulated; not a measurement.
{"formula": "MnSbO4", "space_group": "Pnc2", "property": "refractive index and optical absorption", "method": {"name": "r²SCAN+U by independent particles, moved to HSE06's gap, without excitons, local fields, phonons or spin–orbit coupling", "program": "dft", "known_error": "We have no test on magnets, and in our tests on 54 other crystals with direct gaps over 1.2 eV, it missed the refractive index measured below the gap by 3% on average."}, "notes": ["HSE06 can hold up moments and open a false gap in a compound that is really a metal, as many with one d electron or a mixed valence are.", "The onsets share the error of HSE06's gap. In our tests on 44 magnetic insulators of 3d metals, HSE06 missed the measured gap, mostly an edge of absorption, by 0.7 eV on average, and was usually too wide.", "The remaining notes are on the crystal's structure and ground state.", "In our tests on oxides, the gap in r²SCAN with a U missed measured ones by 0.5 eV on average, and was about as often too wide as too narrow.", "r²SCAN+U can choose the wrong magnetic order, or give one to a crystal that really has none."], "caution": "Some of these results are doubtful; see the notes after them.", "values": {"refractive_index_at_long_wavelengths": 2.2, "electronic_permittivity": 4.85, "refractive_index_at_589_nm": 2.47, "refractive_index_at_589_nm_by_polarisation": {"along a": 2.17, "along b": 2.68, "along c": 2.53}, "birefringence_at_long_wavelengths": 0.17, "birefringence_at_589_nm": 0.506, "abbe_number": null, "onset_of_direct_absorption_at_1_per_μm_eV": 2.19, "onset_above_band_gap_eV": 0.42, "onset_of_direct_absorption_at_10_per_μm_eV": 3.08, "direct_absorption_at_589_nm_per_μm": 0.3, "efficiency_of_an_ideal_solar_cell_0.5_μm_thick_by_direct_absorption_percent": 17.0}, "structure": {"cell": {"a": 5.209, "b": 4.569, "c": 5.495}, "sites": [["Mn", "2a", 0, 0, 0], ["Sb", "2b", 0.5, 0, 0.3117], ["O", "4c", 0.1703, 0.2219, 0.2654], ["O", "4c", 0.3427, 0.7404, 0.5494]], "relaxed_in": "r²SCAN+U (U = 1.7 eV on Mn)", "starting_structure": "a calculated one from the Alexandria database"}, "ground_state": {"method": "r²SCAN+U", "program": "dft", "energy_above_hull_meV_per_atom": 45, "magnetic_order": "antiferromagnetic", "kind_of_order_is_decided_in_this_method": false}, "notes_on_the_results": {"notes": ["Every transition is moved up by 1.46 eV, which makes the least direct gap 1.78 eV, as in HSE06. That is also its band gap.", "The transition across r²SCAN+U's least direct gap is forbidden or nearly so: its Kane energy 2|p|²/m is under 0.01 eV. No transition at that point up to 3.0 eV higher has a mean Kane energy of 1 eV.", "Direct absorption that is under 1 per μm, but can still matter in a thick piece, begins at the least direct gap of 1.78 eV.", "The polarisations' onsets lie close together: their spread, from where one reaches 1 per μm to where all do, is 0.04 eV.", "Up to 9 eV, the mean ε₂, smoothed by 0.1 eV, has 5 peaks, of which the lowest in energy and the most prominent are 1.5 at 2.4 eV, 2.8 at 3.3 eV, 3.9 at 5.1 eV and 3.5 at 6.7 eV.", "Light of 589 nm lies above the direct gap, so the index there is the real part of a complex one, which we haven't tested and which can change fast with the wavelength. The mean index doesn't rise from 656 nm to 486, where it is 2.37 and 2.32, so it has no Abbe number.", "Sunlight (AM1.5G) offers 20.3 mA/cm² above the band gap of 1.78 eV, of which a film 500 nm thick on a mirror, with no reflection at its front, absorbs 12.6. With only the radiative loss of a perfect absorber with that gap, a film's efficiency would be 17.0%. That is as uncertain as the absorption near the edge.", "The shift exceeds the gap that it corrects, so the strength of the absorption near the edge is uncertain. Where that absorption is strong, the index is uncertain too, even at long wavelengths. In a magnet one shift for all transitions is crude, and those within an ion's own shell, which colour many such crystals, are missing. If p, d or f levels of Sb form a band edge, spin–orbit coupling mixes them, which can brighten a weak or forbidden transition, though not one that parity forbids.", "The remaining notes are on the crystal's structure and ground state.", "The crystal lies 45 meV per atom above another structure of this formula, one built by analogy with a form of CrSbO₄, in space group Cmmm.", "The magnetic order is undecided, since the lowest states are too close to rank with confidence.", "The gap depends on the order: in r²SCAN+U and on the same k-points, another state, with a net moment of 4.0 μB per formula unit, has no gap."]}, "run_times": {"this_property": ["HSE06 single point with band energies (24 atoms, 24 k-points, bands at 3 k-points, spin-polarised): 42 s on 16 vCPUs (AMD EPYC).", "r²SCAN+U single point with independent-particle optics (24 atoms, 336 k-points, 168-point k-mesh for the optics, 190 bands, k·p interpolation between the k-points, spin-polarised): 1.9 min on 16 vCPUs (AMD EPYC).", "r²SCAN+U single point with independent-particle optics (24 atoms, 336 k-points, 1 k-point for the optics, 48 empty bands, spin-polarised): 62 s on 16 vCPUs (AMD EPYC).", "Together these used 59 vCPU-minutes."]}}